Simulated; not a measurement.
{"formula": "C17H14NOP", "space_group": "P-1", "property": "band gap", "method": {"name": "HSE06, without phonons or spin–orbit coupling, but for the values that name the coupling", "program": "dft", "known_error": ""}, "notes": ["HSE06's band edges were sought on its k-mesh, at points where the ground state's bands lie at or near their edges, and where its own levels pointed to a narrower gap. So a place that symmetry doesn't fix is usually taken from those bands, and is only rough.", "Coordinates of k are in the reciprocal axes of the conventional cell."], "values": {"band_gap_eV": 3.64, "gap_type": "indirect", "valence_top_at": "near k = (0.03, 0.25, 0.43)", "conduction_bottom_at": "zone-boundary point k = (0.5, 0, 0)", "least_direct_gap_eV": 3.68, "least_direct_gap_at": "Γ", "band_gap_with_spin_orbit_eV": 3.64}, "structure": {"cell": {"a": 8.081, "b": 8.966, "c": 10.258, "alpha": 71.32, "beta": 74.7, "gamma": 79.04}, "sites": [["C", "2i", 0.0251, 0.2306, 0.3931], ["C", "2i", 0.0723, 0.3378, 0.1407], ["C", "2i", 0.0787, 0.8476, 0.1841], ["C", "2i", 0.0769, 0.7184, 0.8579], ["C", "2i", 0.1126, 0.6849, 0.2407], ["C", "2i", 0.1242, 0.3144, 0.2664], ["C", "2i", 0.124, 0.827, 0.6057], ["C", "2i", 0.1759, 0.801, 0.731], ["C", "2i", 0.1988, 0.9307, 0.0729], ["C", "2i", 0.2692, 0.604, 0.1883], ["C", "2i", 0.2935, 0.4598, 0.5094], ["C", "2i", 0.3172, 0.4093, 0.649], ["C", "2i", 0.3357, 0.3525, 0.4326], ["C", "2i", 0.3531, 0.8511, 0.0179], ["C", "2i", 0.3879, 0.6886, 0.0765], ["C", "2i", 0.3842, 0.2574, 0.7071], ["C", "2i", 0.436, 0.1469, 0.626], ["H", "2i", 0.0426, 0.0897, 0.775], ["H", "2i", 0.0172, 0.6201, 0.325], ["H", "2i", 0.0626, 0.21, 0.4919], ["H", "2i", 0.1155, 0.6995, 0.956], ["H", "2i", 0.1489, 0.4012, 0.0409], ["H", "2i", 0.1696, 0.0573, 0.0285], ["H", "2i", 0.1995, 0.8918, 0.506], ["H", "2i", 0.2436, 0.5806, 0.4634], ["H", "2i", 0.2918, 0.8453, 0.731], ["H", "2i", 0.2811, 0.4936, 0.7106], ["H", "2i", 0.4061, 0.2175, 0.813], ["H", "2i", 0.4447, 0.9132, 0.9279], ["H", "2i", 0.4382, 0.121, 0.4329], ["H", "2i", 0.5075, 0.6259, 0.0329], ["P", "2i", 0.3265, 0.3903, 0.2482], ["O", "2i", 0.4921, 0.9911, 0.3332], ["N", "2i", 0.4031, 0.202, 0.4921]], "relaxed_in": "r²SCAN+rVV10", "starting_structure": "a measured one from the Crystallography Open Database"}, "ground_state": {"method": "r²SCAN+rVV10", "program": "dft", "energy_above_hull_meV_per_atom": 213, "band_gap_eV": 2.87, "magnetic_order": "none"}, "notes_on_the_results": {"notes": ["Spin–orbit coupling doesn't change the gap in r²SCAN on this structure, and so is taken not to change HSE06's."]}, "run_times": {"this_property": ["HSE06 single point with band energies (68 atoms, 18 k-points, bands at 7 k-points): 28 s on 32 vCPUs (AMD EPYC).", "r²SCAN single point, 2 runs (68 atoms): 7 s (18 k-points) and 19 s (75 k-points) on 16 vCPUs (AMD EPYC).", "r²SCAN single point with band energies, 3 runs (68 atoms, 18 k-points): from 16 s (bands at 44 k-points) to 54 s (bands at 78 k-points) on 16 vCPUs, summing to 1.8 min.", "r²SCAN+SOC single point with band energies (68 atoms, 18 k-points, with a search for the band edges over many further k-points): 23 s on 16 vCPUs (AMD EPYC).", "Together these used 57 vCPU-minutes.", "Of these, the runs added for a study of the band edges with spin–orbit coupling (methods run: r²SCAN, r²SCAN+SOC) used 42 vCPU-minutes.", "A calculation may also rest on runs that weren't added for it."]}}